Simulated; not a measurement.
{"formula": "Mg3Al2N4", "space_group": "C2/c", "property": "electronic permittivity and Born charges", "method": {"name": "HSE06 perturbation theory, with the ions held, on the structure from r²SCAN", "program": "dft", "known_error": "In our tests of HSE06 on 19 crystals without moments, the electronic permittivity was typically 2% from the measured one, and at worst 35% too low."}, "notes": ["The indices and the reflectance, at normal incidence, hold well below the gap and above the vibrations, and the polarisability is by Clausius and Mossotti's relation. A single permittivity is a mean over directions, and the single index and the reflectance follow from the mean electronic permittivity. The principal indices are listed lowest first, and the birefringence is their spread.", "Tensors have x along a and y in the plane of a and b, and a Born tensor is that of the atom at its site's listed position, with a row for each direction of the field. An element's sites are numbered in the structure's order.", "The structure's stability wasn't tested in HSE06.", "The remaining notes are on the crystal's structure and ground state.", "The gap in r²SCAN is typically 20 to 30% too narrow, by our tests."], "structure": {"cell": {"a": 9.879, "b": 7.23, "c": 5.436, "beta": 90.19}, "sites": [["Mg", "4e", 0, 0.0986, 0.25], ["Mg", "8f", 0.1121, 0.3748, 0.0308], ["Al", "8f", 0.19, 0.1241, 0.6067], ["N", "8f", 0.1195, 0.3364, 0.4348], ["N", "8f", 0.1419, 0.0909, 0.9338]], "relaxed_in": "r²SCAN", "starting_structure": "a calculated one from the Alexandria database"}, "values": {"electronic_permittivity": 4.4, "refractive_index": 2.1, "principal_refractive_indices": [2.063, 2.106, 2.12], "birefringence": 0.056, "reflectance_below_the_gap": 0.125, "electronic_polarisability_Å3_per_formula_unit": 12.3, "electronic_permittivity_tensor": [[4.49, 0, 0], [0, 4.26, 0], [0, 0, 4.44]], "born_charges_e": [{"site": "Mg1", "mean": 1.97, "tensor": [[2.16, 0, 0.04], [0, 1.77, 0], [0, 0, 1.97]]}, {"site": "Mg2", "mean": 2.04, "tensor": [[2.2, 0.12, 0.01], [0.14, 1.99, -0.06], [0.04, -0.01, 1.94]]}, {"site": "Al", "mean": 2.35, "tensor": [[2.26, 0.2, -0.03], [0.25, 2.35, -0.23], [-0.06, -0.06, 2.43]]}, {"site": "N1", "mean": -2.69, "tensor": [[-3.01, -0.06, -0.14], [0, -2.66, 0.17], [-0.14, 0.1, -2.4]]}, {"site": "N2", "mean": -2.68, "tensor": [[-2.52, -0.01, 0.14], [-0.01, -2.57, 0.19], [0.17, 0.26, -2.96]]}]}, "ground_state": {"method": "r²SCAN", "program": "dft", "energy_above_hull_meV_per_atom": 97, "magnetic_order": "none"}, "run_times": {"this_property": ["HSE06 single point (18 atoms, 18 k-points): 10 s on 16 vCPUs (AMD EPYC).", "HSE06 DFPT permittivity and Born charges with their ground state (18 atoms, 18 k-points, further k-points of its own for the field's response): 66 s on 16 vCPUs (AMD EPYC).", "Together these used 20 vCPU-minutes."]}}